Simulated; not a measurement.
{"formula": "CaNi2Si", "space_group": "P6_3/mmc", "property": "optical response and colour of a metal", "method": {"name": "r²SCAN", "program": "dft", "known_error": "In our tests on 21 metals, its reflectance near 633 nm missed the measured one by 4 percentage points in the median, but by 19 to 28 in copper, TiN and AuAl₂, and in an earlier test by 38 in VN."}, "notes": ["The spectrum is that of independent particles, without local fields or spin–orbit coupling. The free electrons' damping isn't calculated, but taken as 0.1 eV. The transitions between bands are smeared by 0.1 eV, and their lifetimes, which would smooth peaks and dips, are left out.", "A reflectance is a flat surface's at normal incidence, and the colour is that of its mirror reflection in daylight. They and ε are means over polarisations. The film is free-standing and has that mean ε, and the sunlight is AM1.5G. The sphere is far smaller than the wavelength, and a value for a range is a mean over photon energy. The dip is the lowest clear local minimum from 390 to 750 nm, and its place is only rough.", "The lowest plasmon is taken as the first energy at which ε₁ rises through zero with an ε₂ under 2, or under 5 if that zero is sharp. The strongest peak of energy loss can lie far higher."], "structure": {"cell": {"a": 3.958, "c": 9.858}, "sites": [["Ca", "2c", "1/3", "2/3", 0.25], ["Ni", "4f", "1/3", "2/3", 0.5385], ["Si", "2a", 0, 0, 0]], "relaxed_in": "r²SCAN", "starting_structure": "a measured one from the Crystallography Open Database"}, "values": {"unscreened_plasma_energy_of_free_electrons_eV": 5.58, "least_unscreened_plasma_energy_over_polarisations_eV": 2.67, "polarisation_of_plasmon_and_onset": "across c", "lowest_plasmon_eV": 4.29, "interband_onset_eV": null, "width_of_clear_window_above_plasmon_eV": 0.0, "reflectance_percent": {"450 nm": 51, "550 nm": 43, "633 nm": 51, "650 nm": 53}, "permittivity_at_633_nm": {"ε1": -2.5, "ε2": 9.8}, "dip_in_reflectance": {"wavelength_nm": 550, "reflectance_percent": 43}, "interband_ε2": {"0.5 eV": 21, "0.75 eV": 8.2, "1 eV": 5.7, "1.25 eV": 10, "1.5 eV": 14, "2 eV": 9.3, "3 eV": 7.2, "5 eV": 5.2}, "plasmonic_quality_−ε1/ε2_at_633_nm": 0.26, "colour_CIELAB": {"L*": 73, "a*": 6, "b*": -4, "C*": 7}, "sunlight_absorbed_by_an_opaque_piece_percent": 40, "daylight_through_a_10_nm_film_percent": 40, "width_of_hyperbolic_range_eV": 0.71, "absorption_of_a_small_sphere_in_water_um2_per_um3": {"400 to 700 nm": 27, "700 to 1350 nm": 5.5}, "mean_interband_ε2_from_800_to_2500_nm": 9.9}, "ground_state": {"method": "r²SCAN", "program": "dft", "energy_above_hull_meV_per_atom": 0, "magnetic_order": "none"}, "notes_on_the_results": {"notes": ["The free electrons' plasma energy is 5.58 eV (6.6 across c and 2.7 along c). The plasmon is given for light polarised across c, where the crystal conducts best. With the transitions between bands, the lowest plasmon lies at 4.29 eV, where that polarisation's ε₁ rises through zero and ε₂, with the free electrons' part, is 3.2. With such a loss a zero counts only if its width is under a fifth of its energy, and this one's is 0.67 eV. By axis, the lowest plasmons are: 4.29 eV across c and none under 8 eV (a zero at 0.65 eV is too damped) along c.", "Up to 8 eV, the mean ε₂ of the transitions between bands has local peaks of 14 at 1.6 eV, 5.7 at 4.8 eV and 5.6 at 7.0 eV. For light polarised across c, the ε₂ of the transitions between bands is already over 1 at 0.3 eV, the lowest energy that is looked at, so no onset is given. It is over 1 at the plasmon, so no clear window, in which it would stay under 1, opens there.", "At 633 nm, by axis, ε is −4.3 + 7.8i across c and 1.0 + 14i along c. Depending on the polarisation, it reflects 53% across c and 46% along c, a contrast of 7 points.", "Between 0.5 and 5 eV, a small sphere of it in water absorbs with its most prominent peak at 4.08 eV, where its cross-section for each volume is 75 μm² per μm³ and ε is −1.7 + 3.8i for the polarisation that absorbs most. The sphere's plasmon needs ε₁ near −3.5 and a small ε₂.", "From 0.72 eV to 1.43 eV the crystal is hyperbolic: ε₁ is negative for one polarisation and positive for another, and in both larger in size than ε₂. The loss matters least at 0.91 eV, where ε is −49 + 13i across c and 11 + 3.0i along c. Its lower end is set by the positive ε₁, where ε is 2.9 + 3.4i along c. Its upper end is set by the positive ε₁, where ε is 21 + 22i along c."]}, "run_times": {"this_property": ["r²SCAN single point with independent-particle optics (8 atoms, 605 k-points, 71 empty bands): 13 min on 4 vCPUs (AMD EPYC)."]}}